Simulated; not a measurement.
{"formula": "Sc2Te3", "space_group": "Fddd", "property": "point defect", "of": {"defect": "O on Te's site", "site": ["Te", "16e", 0.378, 0.125, 0.125]}, "method": {"name": "r²SCAN+rVV10 supercell at one k-point, searched from several starting structures in PBEsol, corrected for its size, and set against HSE06's band edges, with the energies of the states that are stable or nearly so from a larger supercell of 120 atoms", "program": "VASP 6.6.1, with our DFT code for the band edges and the permittivity, and pydefect 0.10.1 for the correction", "known_error": "This sort of defect wasn't checked systematically, but donors' levels deeper than 0.1 eV were 0.4 eV from measured ones on average, and anion vacancies' 0.6 eV; formation energies were 0.5 eV off for Schottky and Frenkel pairs, nearly all in halides, and a like calculation of neutral oxygen vacancies was 0.8 eV off; those tests had no larger supercell."}, "notes": ["O₂ is taken as no richer than at 1000 K and 1 bar, and all else is at 0 K.", "An electron that might trap itself beside it wasn't sought. Only the nearest neighbours are listed, so longer bonds may be left out. An element's sites are numbered in the order in which the structure lists them.", "The remaining notes are on the crystal's structure and ground state.", "With spin–orbit coupling a gap in r²SCAN+rVV10 is usually too narrow, so it needn't be nearer the real one than the gap without."], "caution": "Some of these results are doubtful; see the notes after them.", "structure": {"origin_choice": 2, "cell": {"a": 8.255, "b": 11.661, "c": 24.681}, "sites": [["Sc", "16g", 0.125, 0.125, 0.0428], ["Sc", "16g", 0.125, 0.125, 0.3746], ["Te", "16e", 0.378, 0.125, 0.125], ["Te", "32h", 0.1247, 0.3749, 0.5419]], "relaxed_in": "r²SCAN+rVV10", "starting_structure": "a measured one from the Crystallography Open Database"}, "values": {"host_band_gap_eV": 0.6, "stable_charges": [0], "transition_levels": [], "formation_energy_with_fermi_level_at_valence_band_top_eV": {"0": 1.28}, "formation_energy_with_fermi_level_in_mid_gap_eV": 1.28, "growth_for_these_energies": {"favours_the_defect": "most", "chemical_potentials_from_elements_at_0_K_eV": {"O": -4.12, "Te": 0.0}, "in_equilibrium_with": ["solid Sc₂O₃ from the Materials Project"]}}, "ground_state": {"method": "r²SCAN+rVV10", "program": "our DFT code", "energy_above_hull_meV_per_atom": 0, "magnetic_order": "none"}, "notes_on_the_results": {"notes": ["Charges from +2 to −2 were calculated, in a supercell of 60 atoms whose images lie 11.7 Å apart. There, at one mean-value k-point, away from Γ, VASP relaxed 61 defect structures with PBEsol, and then, with r²SCAN+rVV10, the best at each charge that the defect held. A relaxation stops, often at its first step in the second functional, once it is predicted to gain under 4 meV more in the first or 8 meV in the second, and that gain is counted. One that runs out of steps may have up to 50 meV left. The size correction (after Kumagai and Oba) uses a static permittivity of 22 to 23 by axis, from our DFT code's perturbation theory with r²SCAN. That functional gives this crystal a direct gap of only 0.26 eV, so the permittivity is a rough one, from a coarse k-mesh that avoids the points of high symmetry. Each of two sites of Te had its own search through the charges. The numbers here are for the site Te1, on which the defect costs least in r²SCAN+rVV10, to within 0.1 eV, in mid-gap.", "Aligned by the mean electrostatic potential, HSE06's valence-band top lies 0.14 eV below r²SCAN+rVV10's, and its conduction-band bottom 0.22 eV above r²SCAN+rVV10's, whose gap is 0.24 eV with the supercell's settings. Spin–orbit coupling is left out, and may narrow that gap by up to a few tenths of an eV. Unless it is said below, a deep level stays put while those edges move, so its depth changes by that edge's shift.", "With r²SCAN+rVV10, VASP also relaxed the states that are stable or nearly so in a larger supercell, of 120 atoms whose images lie 16.0 Å apart, and corrected them likewise. That changed their energies by +0.07 eV at 0. The results include those changes, while the structures and any other state's energy are the first cell's. Counting from the valence-band top, the first cell alone gave no level in the gap.", "The defect is neutral at every Fermi level, with no level in the gap.", "At a charge of 0, it has 3 Sc at 2.04 Å, where Te had 4 Sc at 2.91 Å (of which 1 Sc is now 4.00 Å away), and lies 1.0 Å off the site.", "The levels on the other site are only for information, and are from r²SCAN+rVV10's energies in the first supercell, counted from HSE06's valence-band top. On Te2 it costs 0.17 eV more in mid-gap, and has no level in the gap.", "With the Fermi level at the valence-band top, the formation energy is 3.72 eV at a charge of +2. By these runs that charge is never stable, and in a larger cell the defect may not keep it.", "Another form of this crystal is 1 meV per atom lower, so this one may be unstable to a distortion that this supercell can't hold.", "The remaining notes are on the crystal's structure and ground state.", "In r²SCAN+rVV10, a gap as narrow as this crystal's is often half the real one, or less."]}, "run_times": {"this_property": ["Our DFT code, r²SCAN single point (20 atoms, 25 k-points): 12 s on 4 vCPUs (AMD EPYC).", "Our DFT code, r²SCAN single point (20 atoms, 96 k-points): 12 s on 16 vCPUs (AMD EPYC).", "Our DFT code, r²SCAN single point with band energies, 2 runs (20 atoms, 48 k-points): 14 s (bands at 18 k-points) and 26 s (bands at 63 k-points) on 16 vCPUs (AMD EPYC).", "Our DFT code, HSE06 single point with band energies, 2 runs (20 atoms, 32 k-points): 2.6 min (bands at 4 k-points) and 3.7 min (bands at 1 k-point) on 32 vCPUs (AMD EPYC).", "Our DFT code, r²SCAN single point with band energies (20 atoms, 32 k-points, bands at 4 k-points): 3 s on one H100 GPU.", "Our DFT code, r²SCAN DFPT permittivity and Born charges with their ground state (20 atoms, 15 k-points): 76 s on one H100 GPU.", "Our DFT code, r²SCAN DFPT Γ-point phonons with their ground state (20 atoms, 15 k-points): 39 min on 16 vCPUs (AMD EPYC).", "pydefect, finite-size charge corrections, 55 runs: 2 to 3 s each on 4 vCPUs, summing to 2.2 min.", "Its runs, timed or not, include those on the perfect crystal, and any on an element, but not those behind its hull of competing phases."]}}